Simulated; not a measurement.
{"series": "Mg in place of Al at the grain boundaries of Al3Sc (L12)", "what_changes": "the boundary", "about": "These values are gathered from the members' own records, and the series may have further members that aren't given here. A pair of members is compared in the methods that have both. The methods disagree on it if two put it in opposite orders, each by more than any stated margin, and it's otherwise too close to tell if one is within that margin. Signs are counted likewise. A percentage is null where the mean size is within the margin. Agreement between methods doesn't show that they're right.", "quantities": [{"quantity": "segregation energy, in eV: the guest's lowest form at the boundary less its lowest in the bulk, so negative where it's bound", "methods_and_checks": ["r²SCAN relaxations, from a learned potential's search, with the other methods as single points on those structures, scaled to their own lattices. They're at 0 K, with one guest in a small periodic cell. A guest is kept to its named sort of site, in the bulk too, though it may prefer another. In our tests on 6 cases in conducting compounds, twice the area moved the lowest segregation energy by 0.03 eV on average (3% of the mean size, and at most 0.05 eV), and the change in the work of separation by 0.02 eV on average (2% of the mean size, and at most 0.03 eV). Harder searches on other potentials found a form over 0.05 eV lower, in the bulk or at the boundary, in 1 of 20 random cases, and on the faces in 1 of 20. The wider cells were of NiAl, RuAl and TiN, the searches were in those, ZrN and TaN, and neither had a silicide or an antisite. Too few measurements could be compared to pass or fail our segregation energies in conducting compounds. Against the only one, a loosely measured free energy in NiAl, r²SCAN bound the guest too strongly, by 438% of the measured size."], "members": [{"member": "Σ11 (113)[1-10] symmetric tilt boundary", "r²SCAN": -0.16, "PBEsol": -0.14, "RPBE": -0.13}, {"member": "Σ5 (210)[001] symmetric tilt boundary", "r²SCAN": -0.19, "PBEsol": -0.18, "RPBE": -0.16}, {"member": "Σ5 (310)[001] symmetric tilt boundary", "r²SCAN": -0.34, "PBEsol": -0.32, "RPBE": -0.29}], "agreement": {"margin": 0.05, "all methods": {"on_each_member's_sign": {"agree": 3, "disagree": 0}, "on_each_pair's_order": {"agree": 2, "disagree": 0, "too_close_to_tell": 1}}, "PBEsol against r²SCAN": {"on_each_member's_sign": {"agree": 3, "disagree": 0}, "on_each_pair's_order": {"agree": 2, "disagree": 0, "too_close_to_tell": 1}, "mean_difference": 0.0167, "mean_absolute_difference_as_percent_of_the_mean_size": 7.2, "mean_absolute_difference_in_changes_between_members_as_percent_of_their_mean_size": 5.6}, "RPBE against r²SCAN": {"on_each_member's_sign": {"agree": 3, "disagree": 0}, "on_each_pair's_order": {"agree": 2, "disagree": 0, "too_close_to_tell": 1}, "mean_difference": 0.0367, "mean_absolute_difference_as_percent_of_the_mean_size": 15.9, "mean_absolute_difference_in_changes_between_members_as_percent_of_their_mean_size": 11.1}}}, {"quantity": "change in the ideal work of separation, in eV for each guest, when the boundary is parted into two free faces, with the guest in its lowest form on or just under either face", "methods_and_checks": ["r²SCAN relaxations, from a learned potential's search, with the other methods as single points on those structures, scaled to their own lattices. They're at 0 K, with one guest in a small periodic cell. A guest is kept to its named sort of site, in the bulk too, though it may prefer another. In our tests on 6 cases in conducting compounds, twice the area moved the lowest segregation energy by 0.03 eV on average (3% of the mean size, and at most 0.05 eV), and the change in the work of separation by 0.02 eV on average (2% of the mean size, and at most 0.03 eV). Harder searches on other potentials found a form over 0.05 eV lower, in the bulk or at the boundary, in 1 of 20 random cases, and on the faces in 1 of 20. The wider cells were of NiAl, RuAl and TiN, the searches were in those, ZrN and TaN, and neither had a silicide or an antisite. Too few measurements could be compared to pass or fail our changes to cohesion in conducting compounds. r²SCAN had the right sign for 0 of 2 guests that mechanical tests find to strengthen NiAl's boundaries, or for 2 of 2 with the guest left where the cut finds it. No other compound was checked."], "members": [{"member": "Σ11 (113)[1-10] symmetric tilt boundary", "r²SCAN": -0.49, "PBEsol": -0.52, "RPBE": -0.42}, {"member": "Σ5 (210)[001] symmetric tilt boundary", "r²SCAN": -0.39, "PBEsol": -0.43, "RPBE": -0.34}, {"member": "Σ5 (310)[001] symmetric tilt boundary", "r²SCAN": -0.23, "PBEsol": -0.28, "RPBE": -0.2}], "agreement": {"margin": 0.05, "all methods": {"on_each_member's_sign": {"agree": 3, "disagree": 0}, "on_each_pair's_order": {"agree": 3, "disagree": 0}}, "PBEsol against r²SCAN": {"on_each_member's_sign": {"agree": 3, "disagree": 0}, "on_each_pair's_order": {"agree": 3, "disagree": 0}, "mean_difference": -0.04, "mean_absolute_difference_as_percent_of_the_mean_size": 10.8, "mean_absolute_difference_in_changes_between_members_as_percent_of_their_mean_size": 7.7}, "RPBE against r²SCAN": {"on_each_member's_sign": {"agree": 3, "disagree": 0}, "on_each_pair's_order": {"agree": 3, "disagree": 0}, "mean_difference": 0.05, "mean_absolute_difference_as_percent_of_the_mean_size": 13.5, "mean_absolute_difference_in_changes_between_members_as_percent_of_their_mean_size": 15.4}}}]}